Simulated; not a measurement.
{"formula": "C13H12N4O", "space_group": "P-1", "property": "orbital make-up of the electronic states", "method": {"name": "r²SCAN+rVV10, with Löwdin's projections of the states", "program": "our DFT code", "known_error": "In our tests on 61 crystals, our DFT code and VASP agreed within 0.05 eV on a centre and 1 point on a share nine times in ten, but another choice of orbitals often changes a share by 10 to 60% of itself, and typically moves a centre by 0.1 eV, or by 0.3 for an early metal's d and 0.7 for a metal's p."}, "notes": ["Our DFT code projects the states on free atoms' orbitals, made orthogonal by Löwdin's method, and our own script averages over energy, so counts and shares are approximate.", "A shell's centre is the mean energy of the middle 80% of its filled states, over all its element's atoms, and its marks are the means around their 10% and 90% points. Its count includes its share of the bonds, so a formally empty shell has one too.", "What a shell has below the lowest energy that is counted, as in the 2s bands of N, O and F, is left out, so its count can be short.", "Energies are from the valence-band top, and states are counted down to −12 eV. A shell may have gaps between its marks, so its centre is a mean and needn't be a level. Weight in a distant band can pull a mark far out, and the centre too.", "The shares of the highest filled and the lowest empty state are means over any states that are degenerate with them. Those within 0.3 eV can differ, since a flatter band nearby can outweigh that state.", "The rest of the states lies in shells that aren't named, such as most elements' outer s, or in no orbital, as between the atoms.", "The remaining notes are on the crystal's structure and ground state.", "In a crystal of molecules, the gap in r²SCAN+rVV10 was typically 35 to 45% narrower than by G₀W₀ in our tests."], "values": {"filled_shells": {"C 2p": {"electrons_per_atom": 2.7, "centre_eV": -5.12, "lower_mark_eV": -9.5, "upper_mark_eV": -1.3}, "H 1s": {"electrons_per_atom": 0.7, "centre_eV": -5.83, "lower_mark_eV": -9.6, "upper_mark_eV": -2.9}, "O 2p": {"electrons_per_atom": 4.6, "centre_eV": -3.31, "lower_mark_eV": -6.6, "upper_mark_eV": -0.6}, "N 2p": {"electrons_per_atom": 3.3, "centre_eV": -4.34, "lower_mark_eV": -9.6, "upper_mark_eV": -0.7}}, "shares_within_0.3_eV_of_the_valence_band_top_percent": {"C 2p": 49, "N 2p": 35, "O 2p": 12, "H 1s": 3, "the rest": 2}, "shares_within_0.3_eV_of_the_conduction_band_bottom_percent": {"C 2p": 53, "N 2p": 38, "O 2p": 5, "the rest": 4}, "shares_of_the_highest_filled_state_percent": {"N 2p": 44, "C 2p": 36, "O 2p": 14, "H 1s": 4, "the rest": 2}, "shares_of_the_lowest_empty_state_percent": {"N 2p": 46, "C 2p": 44, "O 2p": 4, "H 1s": 1, "the rest": 4}}, "structure": {"cell": {"a": 7.047, "b": 7.467, "c": 11.097, "alpha": 74.8, "beta": 84.12, "gamma": 85.38}, "sites": [["C", "2i", 0.03, 0.2427, 0.1665], ["C", "2i", 0.1356, 0.6714, 0.2398], ["C", "2i", 0.1449, 0.5072, 0.1853], ["C", "2i", 0.1547, 0.8037, 0.4169], ["C", "2i", 0.1451, 0.2541, 0.0553], ["C", "2i", 0.2607, 0.451, 0.5428], ["C", "2i", 0.2598, 0.5193, 0.0737], ["C", "2i", 0.3221, 0.2713, 0.621], ["C", "2i", 0.3245, 0.1059, 0.5834], ["C", "2i", 0.3803, 0.2649, 0.7391], ["C", "2i", 0.3863, 0.9392, 0.6619], ["C", "2i", 0.444, 0.0978, 0.8166], ["C", "2i", 0.4476, 0.9345, 0.7782], ["H", "2i", 0.0581, 0.7779, 0.5024], ["H", "2i", 0.0644, 0.8705, 0.7984], ["H", "2i", 0.1028, 0.9239, 0.3474], ["H", "2i", 0.1407, 0.1506, 0.0031], ["H", "2i", 0.2445, 0.5644, 0.5885], ["H", "2i", 0.2972, 0.8268, 0.4383], ["H", "2i", 0.2788, 0.1115, 0.4921], ["H", "2i", 0.3522, 0.6342, 0.0373], ["H", "2i", 0.3744, 0.3913, 0.7706], ["H", "2i", 0.3886, 0.8111, 0.633], ["H", "2i", 0.492, 0.096, 0.9066], ["H", "2i", 0.4968, 0.8034, 0.8383], ["O", "2i", 0.1032, 0.8262, 0.1709], ["N", "2i", 0.0297, 0.3676, 0.233], ["N", "2i", 0.1657, 0.645, 0.3633], ["N", "2i", 0.2243, 0.4716, 0.4286], ["N", "2i", 0.2623, 0.392, 0.0089]], "relaxed_in": "r²SCAN+rVV10", "starting_structure": "a measured one from the Crystallography Open Database"}, "ground_state": {"method": "r²SCAN+rVV10", "program": "our DFT code", "energy_above_hull_meV_per_atom": 264, "magnetic_order": "none"}, "notes_on_the_results": {"notes": ["The remaining notes are on the crystal's structure and ground state.", "Its volume ends 7% smaller than in the measured structure from which it began. The calculation leaves out thermal and zero-point expansion."]}, "run_times": {"this_property": ["Our DFT code, r²SCAN+rVV10 single point with density of states (60 atoms, 48 k-points, 384-point k-mesh for the density of states): 91 s on 16 vCPUs (AMD EPYC)."]}}